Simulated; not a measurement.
{"material": "A free film of brookite (Pbca) TiO2 with (001) faces, 6 layers of cations thick, at -2% biaxial strain, bare", "series": ["A free film of brookite (Pbca) TiO2 with (001) faces, 6 layers of cations thick, bare. What changes is the strain."], "method": "Plane-wave PAW DFT in VASP 6.6.1, with static nuclei and a 600 eV cutoff, on a neutral periodic film of Ti24O48 with 14 Å of vacuum and a dipole correction. It was cut from the crystal's r²SCAN+rVV10 structure (indexed on a cell of 9.167, 5.441 and 5.123 Å at 90.0°, 90.0° and 90.0°), with a face of 5.333 × 8.983 Å at 90.0°. Energies are on a 2×1 k-mesh that is shifted off Γ. Levels are on a 2×2 one with Γ, which can miss a band's edge, and so are HSE06's energies, as differences from r²SCAN+rVV10's. One-shot HSE06 is HSE06's energy and levels on r²SCAN+rVV10's orbitals, without self-consistency. There is no vibrational energy, substrate or electrode. The learned potential PET-MAD, with an electrostatic term of ours, relaxed 591 arrangements of a face on 2 cuts of the crystal, with the inside held, and then 41 whole films. It also relaxed 6 starts made from the forms that like films take at another thickness or strain, in a smaller cell or in a like compound. With steps from PET-MAD, r²SCAN+rVV10 relaxed 4 structures, and this is the lowest that keeps the phase. The others ended +0.07, +0.09 and +0.20 eV from it. No larger cell was searched, and no other phase unless this film or a like one fell into it. Every atom was free, with no symmetry. The other functionals' values are single points on that structure and on its crystal's. By our own marks, a film keeps its phase if at most a twentieth of its middle layers' bonds break, as few are new, and as vectors they lie within 0.35 Å of the crystal's on average. A bond that moves by over 1.2 Å counts as broken.", "known_errors": ["r²SCAN+rVV10's bare surface energies, as means over Wulff shapes, against 17 measured on oxides, nearly all by calorimetry on powders: 28% off on average (our mark is 25%), and 7 are too large in size; the changes between them are 79% off (mark 50%), and 37 of 49 go the right way. This missed our marks. The measurements disagree too: monoclinic ZrO2 has 3.45 J/m² by its heat of solution (Radha et al., 2009), and 1.93 by that of adsorbing water (Drazin and Castro, 2015).", "r²SCAN+rVV10's shifts of the outer atoms, against 18 from diffraction on TiO2, Al2O3, MgO and ZnO: 64% off on average (our mark is 40%), and 12 are too large in size; 16 of 18 have the right sign. This missed our marks.", "The crystals' ionisation energies in HSE06, one-shot or self-consistent, against 9 from photoemission on oxides and GaN: 7% off on average (our mark is 10%), and 3 are too large in size; the changes between them are 71% off (mark 50%), and 24 of 27 go the right way. This missed our marks.", "A search with twice the effort, from another seed, found a lower form, by over 0.02 J/m², in 0 of 40 bare films that keep their phase. The largest gain was 0.00 J/m², or 0% of their mean surface energy.", "The records give the forms so found, but a film with no such start may have missed as much.", "In PBEsol, Quantum ESPRESSO's energies for each area differ from VASP's by 1.1% on average, in 82 of our bare films.", "On average over the 83 of our bare TiO2 films that had both, one-shot HSE06 differs from self-consistent HSE06 by 1.2% in the energy for each area, -0.04 eV (-0.4%) in the ionisation energy and +0.40 eV (+10.1%) in the gap.", "All these functionals put the anatase, brookite and α-PbO₂-type crystals under rutile, but calorimetry has the first two 27 and 7 meV per cation over it (Ranade et al., 2002), so comparisons of TiO2's phases are biased against rutile."], "thickness_at_the_crystal's_density_nm": 1.57, "r²SCAN+rVV10_phase": "Of the 72 bonds that its middle has as cut, it has broken 0, and it has made 0 new. As vectors they lie 0.10 Å from the crystal's. The coordination there is 5.8. So it keeps its phase.", "energies": {"about": "The film's energy over that of its crystal under the same strain, for the area of its two faces, so it's their mean.", "surface_energy_J_per_m2": {"r²SCAN+rVV10": 1.378, "r²SCAN": 1.092, "PBEsol": 0.978, "LDA": 1.331, "one-shot HSE06": 0.906, "spread_as_percent_of_the_main_value": 34}, "the_compound's_usual_phase": "rutile (P4₂/mnm)", "the_film's_energy_over_that_phase's_crystal_meV_per_cation": {"r²SCAN+rVV10": 352.7, "r²SCAN": 273.9, "PBEsol": 226.0, "LDA": 303.8, "one-shot HSE06": 205.3}, "its_own_crystal's_part_of_that_meV_per_cation": {"r²SCAN+rVV10": 9.4, "r²SCAN": 1.8, "PBEsol": -17.7, "LDA": -27.8, "one-shot HSE06": -20.4}}, "r²SCAN+rVV10_stress": {"about": "The film's stress beyond its crystal's, as the mean of its two faces. It's positive where a face would shrink, and x is along the cell's first axis.", "surface_stress_N_per_m": {"xx": 1.66, "yy": 2.31, "xy": -0.01}, "the_crystal's_own_GPa": {"xx": -7.14, "yy": -5.9, "xy": 0.04}}, "levels_eV": {"the_top's_vacuum_over_the_bottom's": {"r²SCAN+rVV10": 0.0, "r²SCAN": 0.0, "PBEsol": 0.0, "LDA": 0.0}, "about_the_edges": "Against the vacuum beside each face. The film's own edges are its last filled and first empty levels, wherever in the film they lie. The crystal's edges are those of the bulk, placed by the mean potential at the middle layers' cations, so they leave out surface states and confinement.", "the_film's_own_edges": {"r²SCAN+rVV10": {"top": {"ionisation_energy": 8.72, "electron_affinity": 6.24}, "bottom": {"ionisation_energy": 8.72, "electron_affinity": 6.24}, "gap": 2.47}, "one-shot HSE06": {"top": {"ionisation_energy": 9.41, "electron_affinity": 5.38}, "bottom": {"ionisation_energy": 9.41, "electron_affinity": 5.38}, "gap": 4.03}}, "the_crystal's_edges": {"r²SCAN+rVV10": {"top": {"ionisation_energy": 9.04, "electron_affinity": 6.35}, "bottom": {"ionisation_energy": 9.04, "electron_affinity": 6.35}, "gap": 2.69}, "one-shot HSE06": {"top": {"ionisation_energy": 9.74, "electron_affinity": 5.51}, "bottom": {"ionisation_energy": 9.74, "electron_affinity": 5.51}, "gap": 4.23}}}, "r²SCAN+rVV10_structure": {"about": "Coordinations are Hoppe's effective ones, with their weighted bond lengths. An anion's charge is Bader's, with its hydrogens'. A face's anions are those down to 1.2 Å under its outer layer of cations. As cut, each layer has cations at more than one height, and the spacings are between the layers' mean heights, not between single planes.", "space_group_within_0.05_A": "Pca2_1", "its_cut_leaves_two_like_faces": true, "the_crystal": {"coordination": 5.8, "bond_A": 1.934, "bader_charge_e": 2.35, "anions": ["16 O on 3 cations at 1.94 Å, -1.18 e"]}, "layers_of_cations_from_the_top": {"coordination": [4.2, 5.3, 5.8, 5.8, 5.3, 4.2], "bond_A": [1.843, 1.915, 1.936, 1.936, 1.915, 1.843], "bader_charge_e": [2.26, 2.32, 2.35, 2.35, 2.32, 2.26]}, "spacings_between_them_A": [2.876, 2.644, 2.582, 2.644, 2.876], "their_changes_from_the_crystal's_percent": [9.9, 1.0, -1.3, 1.0, 9.9], "each_face's_anions_and_any_foreign_ones_inside": {"top": ["6 O on 2 cations at 1.80 Å, -1.06 e", "2 O on 3 cations at 2.02 Å, -1.25 e"], "bottom": ["6 O on 2 cations at 1.80 Å, -1.06 e", "2 O on 3 cations at 2.02 Å, -1.25 e"]}, "cell_A": [[5.333, 0.0, 0.0], [0.0, 8.983, 0.0], [0.0, 0.0, 31.3]], "fractional_positions": {"O": "0.2682 0.2615 0.7763; 0.7681 0.2387 0.7763; 0.1124 0.9941 0.7353; 0.6124 0.5060 0.7352; 0.2748 0.6947 0.7038; 0.7747 0.8056 0.7038; 0.2107 0.2987 0.6972; 0.7108 0.2012 0.6972; 0.8263 0.5118 0.6579; 0.3258 0.9884 0.6578; 0.0581 0.7859 0.6289; 0.5579 0.7141 0.6289; 0.3732 0.2766 0.6192; 0.8730 0.2239 0.6192; 0.6340 0.0063 0.5997; 0.1340 0.4939 0.5996; 0.1344 0.9963 0.5705; 0.6345 0.5037 0.5704; 0.8724 0.7261 0.5476; 0.3728 0.7744 0.5475; 0.5704 0.2260 0.5361; 0.0706 0.2738 0.5359; 0.8135 0.0039 0.5130; 0.3134 0.4964 0.5130; 0.3134 0.9963 0.4870; 0.8134 0.5040 0.4870; 0.0706 0.7738 0.4641; 0.5703 0.7260 0.4639; 0.3726 0.2744 0.4525; 0.8723 0.2261 0.4524; 0.6345 0.0037 0.4296; 0.1343 0.4963 0.4295; 0.1339 0.9938 0.4004; 0.6339 0.5062 0.4003; 0.8731 0.7238 0.3808; 0.3733 0.7766 0.3808; 0.5577 0.2140 0.3711; 0.0578 0.2858 0.3711; 0.3255 0.4883 0.3422; 0.8259 0.0117 0.3422; 0.7102 0.7007 0.3028; 0.2102 0.7988 0.3028; 0.7744 0.3053 0.2962; 0.2744 0.1944 0.2962; 0.6121 0.0058 0.2648; 0.1121 0.4938 0.2648; 0.7686 0.7389 0.2237; 0.2686 0.7608 0.2237", "Ti": "0.0275 0.1865 0.7427; 0.5274 0.3136 0.7426; 0.1021 0.8572 0.6926; 0.6021 0.6429 0.6926; 0.5578 0.1378 0.6472; 0.0581 0.3623 0.6472; 0.8653 0.6359 0.6043; 0.3653 0.8643 0.6043; 0.8695 0.1228 0.5639; 0.3693 0.3776 0.5639; 0.0795 0.8681 0.5186; 0.5796 0.6322 0.5186; 0.5795 0.1322 0.4814; 0.0794 0.3681 0.4814; 0.3693 0.8775 0.4361; 0.8694 0.6227 0.4361; 0.3651 0.3642 0.3957; 0.8650 0.1358 0.3957; 0.5577 0.6376 0.3528; 0.0581 0.8624 0.3528; 0.6017 0.1427 0.3074; 0.1017 0.3571 0.3074; 0.5275 0.8133 0.2574; 0.0276 0.6863 0.2574"}}, "notes_on_the_results": {"doubts": ["It lies on another cut of the crystal than the one that breaks the fewest bonds, on which it ended higher or left its phase. Like films may lie on either cut, and a difference between them can be mainly due to that."]}, "run_times": ["a crystal's r²SCAN+rVV10 relaxation in VASP, with steps from PET-MAD, 2 runs (24 atoms): 976 to 1,683 s each on 16 vCPUs (AMD EPYC, Intel Xeon).", "a search of the faces with the learned potential PET-MAD, 3 runs (72 atoms): 107 to 627 s each on 16 vCPUs (Intel Xeon).", "a film's r²SCAN+rVV10 relaxation in VASP, with steps from PET-MAD, 4 runs (72 atoms): 968 to 1,141 s each on 16 vCPUs (AMD EPYC, Intel Xeon).", "relaxations with the learned potential PET-MAD, 3 runs (72 atoms): 24 to 52 s each on 8 vCPUs (AMD EPYC).", "a film's single points in VASP, in r²SCAN+rVV10, r²SCAN, PBEsol and the LDA, with Bader's charges by critic2 (72 atoms): 2,142 s on 16 vCPUs (Intel Xeon).", "a film's one-shot HSE06 single point in VASP, after one in r²SCAN+rVV10 (72 atoms): 1,375 s on 32 vCPUs (AMD EPYC).", "a crystal's single points in VASP, in r²SCAN+rVV10, r²SCAN, PBEsol and the LDA, with Bader's charges by critic2, 3 runs (6 to 24 atoms): 170 to 580 s each on 8 vCPUs (AMD EPYC, Intel Xeon).", "a crystal's one-shot HSE06 single point in VASP, after one in r²SCAN+rVV10, 3 runs (24 atoms): 318 to 511 s each on 16 vCPUs (AMD EPYC).", "a crystal's single points in VASP, in r²SCAN+rVV10, r²SCAN, PBEsol and the LDA, with Bader's charges by critic2 (24 atoms): 640 s on 16 vCPUs (AMD EPYC).", "a crystal's r²SCAN+rVV10 relaxation in VASP, with steps from PET-MAD (6 atoms): 218 s on 8 vCPUs (AMD EPYC).", "a crystal's one-shot HSE06 single point in VASP, after one in r²SCAN+rVV10 (6 atoms): 351 s on 8 vCPUs (AMD EPYC)."]}